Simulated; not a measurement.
{"formula": "Er", "space_group": "P6_3/mmc", "property": "the elastic constants, and the bulk, shear and Young's moduli", "method": {"name": "small strains, starting from the crystal as relaxed in BEEF-vdW", "program": "VASP 6.6.1", "run_in": "BEEF-vdW", "as_run": ["VASP strained the relaxed crystal, in BEEF-vdW."], "in_general": "The cell is strained slightly along each independent direction, its atoms are relaxed, and the elastic constants are read from the stresses, in the ground state's own method and magnetic order. The moduli are Hill's means for a dense polycrystal at 0 K. They say how a perfect crystal gives at first, and nothing of when it yields or breaks. Our DFT code, VASP or ABINIT gives the forces and stresses, and our own scripts fit the constants to them. Outside our DFT code they also relax the atoms, and they correct VASP's stress for its cutoff.", "caveats": ["Our PAW files hold the 4f electrons of Er in the core, as those of a trivalent ion, so its 4f moments and levels are left out unless a method treats that shell by name."]}, "notes": ["VASP strained the relaxed crystal, in BEEF-vdW."], "values": {"bulk_modulus_in_GPa": 47, "shear_modulus_in_GPa": 30, "Young's_modulus_in_GPa": 75}, "structure": {"cell": {"a": 3.574, "c": 5.558}, "sites": [["Er", "2c", "1/3", "2/3", 0.25]], "relaxed_in": "BEEF-vdW", "starting_structure": "a measured one from the Crystallography Open Database"}, "notes_on_the_results": {"notes": ["Elastic constants in GPa (atoms relaxed under strains of about 2%, x along a and y in the plane of a and b): C₁₁ = 87.2, C₁₂ = 27.9, C₁₃ = 24.4, C₃₃ = 92.6, C₄₄ = 29.0.", "A polycrystal, by Hill's mean: bulk modulus 46.7 GPa, shear modulus 30.2 GPa, Young's modulus 74.5 GPa, Poisson's ratio 0.23."]}, "run_times": {"this_calculation": ["The learned potential PET-OMat, finite-difference Hessian to precondition DFT's relaxation, 4 runs (2 atoms): 1 to 9 s each on 4 vCPUs (Intel Xeon), summing to 20 s.", "VASP, BEEF-vdW relaxation in a fixed cell for the elastic constants, 4 runs (2 atoms, 7,935 k-points): from 73 s (1 step) to 9.3 min (3 steps) on 16 vCPUs, summing to 16 min.", "Together these used 4.3 vCPU-hours."]}}